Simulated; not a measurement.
{"formula": "Na2SiO3", "space_group": "Cmc2_1", "property": "Seebeck coefficient against doping and temperature", "of": {"carriers": "holes"}, "method": {"name": "Boltzmann equation at a constant relaxation time, on HSE06's bands with spin–orbit coupling, as our own script fitted them to its levels and r²SCAN's", "program": "The DFT code and BoltzTraP2 26.3.1", "known_error": "In our only tests with gaps over 1 eV in r²SCAN, on three oxides and TiCoSb, whose gaps reach 2.2 eV, it fell short of all 14 measured coefficients, typically by a third."}, "notes": ["BoltzTraP2 interpolated the bands from 135 k-points that symmetry leaves distinct, and misses further points near the edges by about 2 meV.", "Each mass is that of one parabolic band with as many holes and the same conductivity or Seebeck coefficient.", "The values without an axis are for grains of all orientations side by side.", "While one sign of carrier conducts, the coefficient depends on how the relaxation time changes with energy, and not on its length. The second set of values has scattering in proportion to the density of states, which in doped crystals missed measurements by more, nearly always falling short, and sometimes had the wrong sign.", "Doping only moves the Fermi level in the static crystal's bands, which is crude at 10²¹ per cm³. Phonon drag and polarons are left out, and whether the crystal can be so doped or so heated isn't calculated.", "The remaining notes are on the crystal's structure and ground state.", "The gap in r²SCAN is typically 20 to 30% too narrow, by our tests."], "caution": "Some of these results are doubtful; see the notes after them.", "values": {"net_doping_per_cm3": [1e+18, 1e+19, 1e+20, 1e+21], "seebeck_coefficient_microvolt_per_K": {"300 K": [760, 562, 366, 183], "600 K": [834, 636, 437, 240], "900 K": [859, 660, 462, 262]}, "seebeck_coefficient_with_scattering_by_density_of_states_microvolt_per_K": {"300 K": [677, 479, 284, 111], "600 K": [789, 591, 394, 205], "900 K": [839, 640, 442, 247]}, "seebeck_coefficient_by_axis_microvolt_per_K": {"a": {"300 K": [742, 544, 347, 161], "600 K": [805, 607, 409, 210], "900 K": [831, 633, 434, 234]}, "b": {"300 K": [775, 576, 380, 199], "600 K": [848, 649, 451, 254], "900 K": [869, 671, 472, 273]}, "c": {"300 K": [759, 561, 365, 183], "600 K": [837, 638, 440, 244], "900 K": [861, 663, 464, 265]}}, "conductivity_over_relaxation_time_1e18_per_ohm_m_s": {"300 K": [0.007, 0.07, 0.7, 6.4], "600 K": [0.005, 0.05, 0.49, 4.7], "900 K": [0.0039, 0.039, 0.38, 3.7]}, "conductivity_over_relaxation_time_by_axis_1e18_per_ohm_m_s": {"a": {"300 K": [0.0059, 0.059, 0.58, 5.1], "600 K": [0.0034, 0.034, 0.34, 3.1], "900 K": [0.0023, 0.023, 0.23, 2.2]}, "b": {"300 K": [0.0076, 0.076, 0.76, 7.3], "600 K": [0.0061, 0.061, 0.61, 5.9], "900 K": [0.005, 0.05, 0.5, 4.9]}, "c": {"300 K": [0.0075, 0.075, 0.75, 6.8], "600 K": [0.0054, 0.054, 0.54, 5.1], "900 K": [0.0042, 0.042, 0.42, 4.1]}}, "fermi_level_below_the_valence_band_top_eV": {"300 K": [-0.16, -0.1, -0.04, 0.03], "600 K": [-0.39, -0.27, -0.15, -0.03], "900 K": [-0.64, -0.46, -0.28, -0.09]}, "conductivity_mass_in_electron_masses": {"300 K": [4.0, 4.0, 4.0, 4.4], "600 K": [5.7, 5.7, 5.7, 6.0], "900 K": [7.3, 7.3, 7.3, 7.6]}, "seebeck_mass_in_electron_masses": {"300 K": [7.9, 7.9, 7.9, 8.3], "600 K": [7.0, 7.0, 7.0, 6.8], "900 K": [5.6, 5.6, 5.6, 5.4]}, "highest_power_factor_over_relaxation_time_1e10_W_per_m_K2_s": {"300 K": 21, "600 K": 27, "900 K": 25}, "doping_at_that_power_factor_per_cm3": {"300 K": 1e+21, "600 K": 1e+21, "900 K": 1e+21}, "seebeck_coefficient_at_that_power_factor_microvolt_per_K": {"300 K": 183, "600 K": 240, "900 K": 262}, "gap_of_these_bands_eV": 5.75}, "structure": {"cell": {"a": 10.514, "b": 6.064, "c": 4.795}, "sites": [["Na", "8b", 0.1654, 0.1616, 0], ["Si", "4a", 0, 0.3418, 0.4611], ["O", "4a", 0, 0.4138, 0.1223], ["O", "8b", 0.1299, 0.2116, 0.5179]], "relaxed_in": "r²SCAN", "starting_structure": "a measured one from the Crystallography Open Database"}, "ground_state": {"method": "r²SCAN", "program": "dft", "energy_above_hull_meV_per_atom": 0, "magnetic_order": "none"}, "notes_on_the_results": {"notes": ["The bands are r²SCAN's, corrected by a fit to HSE06's own levels at 49 k-points. Near the edges the fit misses a point that is left out of it by about 1 meV, on average.", "The bands have a gap of 5.75 eV, against a gap of 4.64 eV in r²SCAN with spin–orbit coupling.", "Within 0.3 eV of their top, the valence bands have maxima at the zone-boundary point k = (0, 0, 0.5) (one valley, shared by 2 bands), at a point near k = (1, 0.33, 0) (2 valleys, 0.04 eV lower) and at the zone-boundary point k = (0.5, 0.5, 0) (one valley, 0.29 eV lower). Here k is in the reciprocal axes of the conventional cell. Valleys with a barrier of under 15 meV between them count as one.", "The highest power factor is sought among the dopings of 10¹⁷ to 10²¹ per cm³ that give the coefficient the carriers' own sign, and leave the Fermi level within 0.5 eV of the gap. At 300, 600 and 900 K it is still rising at one of those limits."]}, "run_times": {"this_property": ["r²SCAN+SOC single point with band energies, 5 runs (12 atoms, 72 k-points): from 8 s (bands at 14 k-points) to 17 s (bands at 103 k-points) on 16 vCPUs (AMD EPYC), summing to 56 s.", "Gaussian-process model of a hybrid's correction to the bands, 3 runs: 1 to 2 s each on 4 vCPUs (AMD EPYC), summing to 5 s.", "HSE06+SOC single point with band energies, 2 runs (12 atoms, 36 k-points, light settings): 87 s (bands at 21 k-points) and 96 s (bands at 16 k-points) on 16 vCPUs (AMD EPYC).", "BoltzTraP2, band interpolation and Boltzmann transport (12 atoms, 14 bands, 135 irreducible k-points): 10 s on 4 vCPUs (AMD EPYC).", "BoltzTraP2, band interpolation and search for valleys (12 atoms, 14 bands, 135 irreducible k-points): 4 s on 4 vCPUs (AMD EPYC).", "Together these used 65 vCPU-minutes."]}}